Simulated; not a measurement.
{"formula": "Ti2PdN", "space_group": "P6_3/mmc", "property": "electric field gradients and quadrupole couplings", "method": {"name": "r²SCAN", "program": "dft", "known_error": "In our tests on 74 crystals, 83 quadrupole couplings of various elements lay typically 10% from the measured ones, and within 25% four times in five, though small ones can be far off."}, "notes": ["The gradients are for atoms at rest. Vzz is the tensor's principal value of largest size. A coupling is the size of eQVzz/h, for the isotope's tabulated quadrupole moment Q (Stone, IAEA, INDC(NDS)-0833, 2021)."], "caution": "Some of these results are doubtful; see the notes after them.", "structure": {"cell": {"a": 2.965, "c": 13.308}, "sites": [["Ti", "4f", "1/3", "2/3", 0.5883], ["Pd", "2c", "1/3", "2/3", 0.25], ["N", "2a", 0, 0, 0]], "relaxed_in": "r²SCAN", "starting_structure": "a calculated one, made by putting other elements into a structure from the Materials Project or the Crystallography Open Database and relaxing it with the learned potential PET-OMat"}, "values": {"sites": {"Ti": {"Vzz_1e21_V_per_m2": -0.15, "asymmetry": 0.0, "isotope": "49Ti", "quadrupole_coupling_size_MHz": 0.902, "highest_NQR_line_MHz": 0.193}, "Pd": {"Vzz_1e21_V_per_m2": null}, "N": {"Vzz_1e21_V_per_m2": -0.05, "asymmetry": 0.0, "Vzz_axis": "along c", "isotope": "14N", "quadrupole_coupling_size_MHz": 0.023, "highest_NQR_line_MHz": 0.017}}}, "ground_state": {"method": "r²SCAN", "program": "dft", "energy_above_hull_meV_per_atom": 53, "magnetic_order": "none"}, "notes_on_the_results": {"notes": ["In 10²¹ V/m², Vzz comes out as +3.46 (asymmetry 0.00) at Pd. That isn't given as a value, since it's what is left of large parts that cancel, on which our codes have disagreed.", "By Löwdin's projections, N's p orbital along the axis of Vzz holds 1.42 electrons, and the two across it 1.41 each on average. These counts move charge from anions to cations, so they compare only between sites with like neighbours, and to about 0.03 electron. In our tests an imbalance of under 0.2 electron followed the gradient poorly.", "At Ti, a coarser mesh of k-points may change the gradient by up to a quarter, or by 0.04 × 10²¹ V/m² where it is small.", "The remaining notes are on the crystal's structure and ground state.", "Another structure of this formula, one from Alexandria in space group Cmcm, lies 31 meV per atom below the crystal."]}, "run_times": {"this_property": ["r²SCAN single point with electric field gradients (8 atoms, 5,103 k-points): 17 s on 16 vCPUs (Intel Xeon).", "r²SCAN single point with electric field gradients (8 atoms, 2,205 k-points): 36 s on 4 vCPUs (Intel Xeon).", "r²SCAN single point (8 atoms, 1,156 k-points): 28 s on 4 vCPUs (Intel Xeon).", "Together these used 8.8 vCPU-minutes."]}}